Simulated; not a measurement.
{"formula": "KLiZn2O3", "space_group": "P4_2/mnm", "property": "refractive index and optical absorption", "method": {"name": "r²SCAN by independent particles, moved to HSE06's gap, without excitons, local fields, phonons or spin–orbit coupling", "program": "dft", "known_error": "In our tests on 54 crystals with direct gaps over 1.2 eV, it missed the refractive index measured below the gap by 3% on average, while Abbe numbers were about a quarter too high, and absorption near the edge was often only half the measured."}, "notes": ["The onsets share the error of HSE06's gap. In our tests on 31 oxides and halides of Zn, Cd, Ga, In, Ge, Sn or Sb, HSE06's gap was nearly always narrower than the measured one, by 0.55 eV on average.", "The remaining notes are on the crystal's structure and ground state.", "The gap of an oxide of Zn, Cd, In or tetravalent Sn in r²SCAN is often half the real one."], "structure": {"cell": {"a": 10.176, "c": 3.368}, "sites": [["K", "4f", 0.1079, 0.1079, 0], ["Li", "4g", 0.1988, 0.8012, 0], ["Zn", "8i", 0.1745, 0.4277, 0], ["O", "4f", 0.3654, 0.3654, 0], ["O", "8i", 0.1583, 0.6163, 0]], "relaxed_in": "r²SCAN", "starting_structure": "a guess, made by putting other elements into another crystal's structure, and relaxing or resizing it with learned potentials"}, "values": {"refractive_index_at_long_wavelengths": 1.79, "electronic_permittivity": 3.22, "refractive_index_at_589_nm": 1.84, "refractive_index_at_589_nm_by_polarisation": {"across c": 1.83, "along c": 1.84}, "birefringence_at_long_wavelengths": 0.006, "birefringence_at_589_nm": 0.008, "abbe_number": 24, "onset_of_direct_absorption_at_1_per_μm_eV": 3.62, "onset_above_band_gap_eV": 0.01, "onset_of_direct_absorption_at_10_per_μm_eV": 4.19, "direct_absorption_at_589_nm_per_μm": 0, "efficiency_of_an_ideal_solar_cell_0.5_μm_thick_by_direct_absorption_percent": 0.8}, "ground_state": {"method": "r²SCAN", "program": "dft", "energy_above_hull_meV_per_atom": 0, "magnetic_order": "none"}, "notes_on_the_results": {"notes": ["Every transition is moved up by 1.14 eV, which makes the least direct gap 3.60 eV, as in HSE06. That is also its band gap.", "The transition across r²SCAN's least direct gap, at Γ, is allowed: its Kane energy 2|p|²/m is 2.79 eV, as a mean over polarisations (4.2 across c and 0.00 along c). That is summed over the 2 transitions within about 0.03 eV of the lowest. Another strong transition lies only 0.04 eV higher, and isn't counted.", "The polarisations' onsets lie close together: their spread, from where one reaches 1 per μm to where all do, is 0.03 eV.", "Up to 11 eV, the mean ε₂, smoothed by 0.1 eV, has peaks of 1.3 at 4.8 eV, 2.3 at 7.6 eV and 2.8 at 9.8 eV."]}, "run_times": {"this_property": ["HSE06 single point (28 atoms, 32 k-points): 19 s on 16 vCPUs (AMD EPYC).", "r²SCAN single point with independent-particle optics (28 atoms, 81 k-points, 186 bands, k·p interpolation between the k-points): 2.7 min on 4 vCPUs (Intel Xeon).", "r²SCAN single point with independent-particle optics (28 atoms, 81 k-points, 1 k-point for the optics, 39 empty bands): 65 s on 4 vCPUs (Intel Xeon).", "Together these used 20 vCPU-minutes."]}}